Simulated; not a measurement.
{"formula": "TaPt12Sn3", "space_group": "P4/mmm", "property": "plasma frequency and Fermi velocity", "method": {"name": "r²SCAN", "program": "The DFT code and BoltzTraP2 26.3.1", "known_error": "In our tests on 28 metals, its plasma frequencies missed the measured ones by 13% in the median and were mostly too high, most of all in the magnets Fe and FeSn, at 1.7 and 2.6 times the measured."}, "notes": ["BoltzTraP2 interpolated the bands from 90 irreducible k-points. The sums over the Fermi surface are at 300 K, without spin–orbit coupling. The plasma frequency is Drude's, unscreened. All electrons are taken to have one mean free path λ, which isn't calculated. Correlations that make electrons heavier are left out."], "structure": {"cell": {"a": 4.008, "c": 16.116}, "sites": [["Ta", "1a", 0, 0, 0], ["Pt", "1c", 0.5, 0.5, 0], ["Pt", "1d", 0.5, 0.5, 0.5], ["Pt", "2h", 0.5, 0.5, 0.2453], ["Pt", "4i", 0, 0.5, 0.1177], ["Pt", "4i", 0, 0.5, 0.3739], ["Sn", "1b", 0, 0, 0.5], ["Sn", "2g", 0, 0, 0.2523]], "relaxed_in": "r²SCAN", "starting_structure": "a calculated one from the Alexandria database"}, "values": {"plasma_frequency_eV": 2.22, "rms_fermi_velocity_1e5_m_per_s": 3.89, "resistivity_times_mean_free_path_1e-16_ohm_m2": 41.1, "lowest_plasma_frequency_eV": 1.63, "highest_plasma_frequency_eV": 2.46, "resistivity_times_mean_free_path_along_best_axis_1e-16_ohm_m2": 33.3, "resistivity_times_mean_free_path_along_worst_axis_1e-16_ohm_m2": 77.2}, "ground_state": {"method": "r²SCAN", "program": "dft", "energy_above_hull_meV_per_atom": 9, "magnetic_order": "none"}, "notes_on_the_results": {"notes": ["The plasma frequency is 2.46 eV in the ab plane and 1.63 along c, with a root mean square of 2.22. On their own k-mesh, these sums have 0.20 states per eV and atom at the Fermi level.", "The resistivity times λ is 33.3 × 10⁻¹⁶ Ω m² in the ab plane and 77.2 along c, with a harmonic mean of 41.1."]}, "run_times": {"this_property": ["r²SCAN single point with band energies, 3 runs (16 atoms, 196 k-points): from 12 s (bands at 40 k-points) to 78 s (bands at 320 k-points) on 16 vCPUs (Intel Xeon), summing to 2.0 min.", "BoltzTraP2, band interpolation and Boltzmann transport, 2 runs (16 atoms, 11 bands): 3 s (90 irreducible k-points) and 4 s (40 irreducible k-points) on 4 vCPUs (Intel Xeon).", "Together these used 32 vCPU-minutes."]}}